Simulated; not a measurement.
{"formula": "Y3Ir2Si3", "space_group": "Cmcm", "property": "plasma frequency and Fermi velocity", "method": {"name": "r²SCAN", "program": "The DFT code and BoltzTraP2 26.3.1", "known_error": "In our tests on 28 metals, its plasma frequencies missed the measured ones by 13% in the median and were mostly too high, most of all in the magnets Fe and FeSn, at 1.7 and 2.6 times the measured."}, "notes": ["BoltzTraP2 interpolated the bands from 836 irreducible k-points. The sums over the Fermi surface are at 300 K, without spin–orbit coupling. The plasma frequency is Drude's, unscreened. All electrons are taken to have one mean free path λ, which isn't calculated. Correlations that make electrons heavier are left out."], "structure": {"cell": {"a": 4.186, "b": 10.673, "c": 13.628}, "sites": [["Y", "4c", 0, 0.1445, 0.25], ["Y", "8f", 0, 0.4225, 0.1151], ["Ir", "8f", 0, 0.2865, 0.5812], ["Si", "4c", 0, 0.8339, 0.25], ["Si", "8f", 0, 0.1132, 0.039]], "relaxed_in": "r²SCAN", "starting_structure": "a calculated one, made by putting other elements into a structure from the Materials Project or the Crystallography Open Database and relaxing it with the learned potential PET-OMat"}, "values": {"plasma_frequency_eV": 2.18, "rms_fermi_velocity_1e5_m_per_s": 2.74, "resistivity_times_mean_free_path_1e-16_ohm_m2": 29.7, "lowest_plasma_frequency_eV": 1.74, "highest_plasma_frequency_eV": 2.71, "resistivity_times_mean_free_path_along_best_axis_1e-16_ohm_m2": 20.0, "resistivity_times_mean_free_path_along_worst_axis_1e-16_ohm_m2": 43.0}, "ground_state": {"method": "r²SCAN", "program": "dft", "energy_above_hull_meV_per_atom": 9, "magnetic_order": "none"}, "notes_on_the_results": {"notes": ["The plasma frequency is 2.71 eV along a, 1.96 along b and 1.74 along c, with a root mean square of 2.18. On their own k-mesh, these sums have 0.46 states per eV and atom at the Fermi level.", "The resistivity times λ is 20.0 × 10⁻¹⁶ Ω m² along a, 36.0 along b and 43.0 along c, with a harmonic mean of 29.7."]}, "run_times": {"this_property": ["r²SCAN single point with band energies, 7 runs (16 atoms, 180 k-points): from 15 s (bands at 60 k-points) to 50 s (bands at 836 k-points) on 16 vCPUs (AMD EPYC), summing to 3.8 min.", "BoltzTraP2, band interpolation and Boltzmann transport, 4 runs (16 atoms, 10 bands): from 2 s (60 irreducible k-points) to 7 s (836 irreducible k-points) on 4 vCPUs (AMD EPYC), summing to 14 s.", "Together these used 61 vCPU-minutes."]}}